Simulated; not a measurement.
{"formula": "GaNbS2", "space_group": "P-6m2", "property": "relaxed structure and formation energy", "method": {"name": "r²SCAN", "program": "dft", "known_error": "On compounds other than oxides and halides in our tests, it missed measured formation enthalpies by 0.06 eV per atom and volumes by 1.6% on average. Its competing phases and elements may have used any of our builds. Put on one zero, their energies agreed within 0.13 meV per atom in nine of ten, but about one magnetic run in fifty ended in another state."}, "notes": ["A learned potential took the relaxation's first steps, and DFT finished it. No distortion of lower symmetry was looked for, except any that an order of spins or orbitals brings, so the crystal may be unstable against one.", "The hull is built from a list of measured and predicted phases of these elements, in the same method. Most of those were relaxed by a learned potential and then loosely by DFT, which in a few left the potential's cell as it was.", "In our tests the cohesive energies of 22 transition metals missed by 0.4 eV per atom on average, and a compound carries its elements' errors in proportion.", "The states at the Fermi level are averaged over about 0.1 eV.", "The formation energy is relative to α-Ga, bcc Nb and orthorhombic S₈.", "Our list of phases has no other structure of this formula, so none was compared."], "structure": {"cell": {"a": 3.348, "c": 7.627}, "sites": [["Ga", "1a", 0, 0, 0], ["Nb", "1b", 0, 0, 0.5], ["S", "2h", "1/3", "2/3", 0.2934]], "relaxed_in": "r²SCAN", "before_relaxation": {"source": "a calculated one from the Alexandria database", "space_group": "P-6m2", "cell": {"a": 3.359, "c": 7.673}, "sites": [["Ga", "1a", 0, 0, 0], ["Nb", "1b", 0, 0, 0.5], ["S", "2h", "1/3", "2/3", 0.293]]}}, "values": {"formation_energy_eV_per_atom": -0.91, "energy_above_hull_meV_per_atom": 133, "cohesive_energy_eV_per_atom": 4.71, "band_gap_eV": 0.0, "states_at_fermi_level_per_eV_per_atom": 0.11, "unenhanced_sommerfeld_coefficient_mJ_per_K2_per_mol_of_atoms": 0.25, "density_g_per_cm3": 5.08, "volume_Å3_per_atom": 18.51, "magnetic_order": "none", "dimensions_of_bonding": 3, "is_polar": false, "nearest_neighbours_Å": {"Nb–S": 2.49, "Ga–S": 2.96}, "neighbours": {"Ga": "6 S at 2.96 Å [distorted GaS₆ trigonal prism]", "Nb": "6 S at 2.49 Å and 6 Nb at 3.35 Å [NbS₆ trigonal prism]", "S": "3 Nb at 2.49 Å and 3 Ga at 2.96 Å"}, "shortest_distances_of_other_pairs_Å": {"Ga–Ga": 3.35, "Ga–Nb": 3.81}, "lowest_mixture_of_other_formulas": [{"formula": "Nb2S3", "space_group": "P6_322", "share_of_atoms": 0.556, "formation_energy_eV_per_atom": -1.341, "structure_is_from": "our own calculations"}, {"formula": "GaS", "space_group": "P6_3/mmc", "share_of_atoms": 0.333, "formation_energy_eV_per_atom": -0.777, "structure_is_from": "the Materials Project"}, {"formula": "NbGa3", "space_group": "I4/mmm", "share_of_atoms": 0.111, "formation_energy_eV_per_atom": -0.348, "structure_is_from": "the Materials Project"}], "energy_above_that_mixture_meV_per_atom": 133}, "notes_on_the_results": {"notes": ["Through its 6 S, Ga shares faces with 2 Nb, edges with 6 Ga, and corners with 12 Nb. Through its 6 S, Nb shares faces with 2 Ga, edges with 6 Nb, and corners with 12 Ga.", "The relaxed crystal is itself among the listed phases, one built by analogy with a form of InNbS₂.", "No lower state came from starting with parallel spins.", "Its electrons could fill whole bands, but these overlap the next by at least 1.02 eV."]}, "run_times": {"relaxation_and_ground_state": ["The learned potential PET-MAD, first guess at the structure, which DFT may not use (4 atoms): 13 s on 4 vCPUs (Intel Xeon).", "r²SCAN single point, 4 runs (4 atoms): from 5 s (605 k-points, light settings) to 6 s (605 k-points, spin-polarised, light settings) on 4 vCPUs, summing to 23 s.", "r²SCAN relaxation (4 atoms, 605 k-points, 7 steps): 8 s on 4 vCPUs (Intel Xeon).", "r²SCAN relaxation (4 atoms, 3,600 k-points, 5 steps): 13 s on 16 vCPUs (AMD EPYC).", "r²SCAN single point with band energies (4 atoms, 720 k-points, bands at 238 k-points): 12 s on 4 vCPUs (AMD EPYC).", "Together these used 7.2 vCPU-minutes."]}}